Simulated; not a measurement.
{"formula": "SrYCuSe2S", "space_group": "Cmcm", "property": "large polarons", "method": {"name": "r²SCAN, by Fröhlich's model and Feynman's solution of it, from the band masses, the Born charges and the vibrations at Γ", "program": "dft", "known_error": "In our tests on six simple semiconductors and halides, the electrons' coupling lay within 20% of the value that follows from measurements in five (listed by Devreese, arXiv:cond-mat/0004497) and was half of it in CuCl (whose measured phonon we took from memory), and holes, edges of d or f bands and compounds of Pb, Bi or Po weren't tested."}, "notes": ["Spin–orbit coupling is left out. Where an edge is made of the levels of Se, other than s levels, it can change that carrier's mass severalfold, and the other values change with the mass.", "Masses are in electron masses, at the polar phonons' energy from each band edge, and α is the Fröhlich coupling. The model leaves out short-range forces, which can trap a carrier whatever its α.", "Here k is in the reciprocal vectors of the cell that is given.", "The remaining notes are on the crystal's structure and ground state.", "r²SCAN puts Cu's and Ag's filled d levels too high, so such a compound's gap is typically 0.6 to 1.1 eV too narrow, and can close."], "caution": "Some of these results are doubtful; see the notes after them.", "structure": {"cell": {"a": 4.041, "b": 13.399, "c": 10.32}, "sites": [["Sr", "4c", 0, 0.2613, 0.25], ["Y", "4a", 0, 0, 0], ["Cu", "4c", 0, 0.5253, 0.25], ["Se", "8f", 0, 0.3586, 0.5661], ["S", "4c", 0, 0.9294, 0.25]], "relaxed_in": "r²SCAN", "starting_structure": "a calculated one from the Open Quantum Materials Database"}, "values": {"electron_frohlich_coupling": 1.46, "electron_polaron_binding_meV": 40, "electron_polaron_mass_m_e": 0.75, "hole_frohlich_coupling": 1.64, "hole_polaron_binding_meV": 45, "hole_polaron_mass_m_e": 0.92, "mean_longitudinal_polar_phonon_meV": 27}, "ground_state": {"method": "r²SCAN", "program": "dft", "energy_above_hull_meV_per_atom": 0, "magnetic_order": "none"}, "notes_on_the_results": {"notes": ["ε∞ is 6.61 and ε₀ is 14.6, and 1/ε∞ − 1/ε₀, as a mean over directions, is 0.0828. The longitudinal polar modes that screen most lie between 16 and 37 meV.", "Electrons, at the zone-boundary point k = (0, 1, 0): the conductivity mass is 0.56, and α uses ⟨√m⟩² = 0.59. Summed over the polar modes, α is 1.46, and with a mean phonon of 27 meV the length √(ħ/2mω) is 15.5 Å. The polaron is bound by 40.0 meV, and its mass is 0.75.", "Holes, at Γ: the conductivity mass is 0.62, and α uses ⟨√m⟩² = 0.74. Summed over the polar modes, α is 1.64, and with a mean phonon of 27 meV the length √(ħ/2mω) is 13.9 Å. The polaron is bound by 44.9 meV, and its mass is 0.92. With the band's anisotropy, the coupling is taken to add to the polaron's mass as α = 2.05 would in a round band. By direction and band, the masses run from about 0.25 to 1.5 or more, so one mass stands for them only roughly.", "With so narrow a calculated gap, ε∞ and a light band's mass can be far off, and the polarons' values with them."]}, "run_times": {"this_property": ["r²SCAN DFPT Γ-point phonons, permittivity and Born charges with their ground state (12 atoms, 81 k-points, further k-points of its own for the field's response): 82 s on 16 vCPUs (AMD EPYC).", "r²SCAN single point with band energies, 2 runs (12 atoms, 48 k-points, bands at 56 k-points): 27 to 29 s each on 4 vCPUs (AMD EPYC).", "Together these used 26 vCPU-minutes."]}}